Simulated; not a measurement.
{"formula": "Ru5ZnAl6", "space_group": "Immm", "property": "Mössbauer parameters", "of": {"nucleus": "99Ru"}, "method": {"name": "r²SCAN", "program": "dft", "known_error": "In our tests its isomer shifts missed 11 measured ones by 0.06 mm/s on average, of a range of 1.9."}, "notes": ["The parameters are for atoms at rest. Velocities are for the γ ray of 89.4 keV. The coupling is eQVzz, for the excited level's tabulated quadrupole moment Q of +231 mb (Stone, IAEA, INDC(NDS)-0833, 2021). A site's number counts its element's sites in the structure's order.", "The isomer shift is against Ru metal, from the density at the nucleus by a straight line that is fitted to the measured shifts of 11 sites. Four of those are complex ions, which we calculated in salts of our own choice. We haven't compared this nucleus's calculated couplings with measured ones."], "values": {"sites": {"Ru1": {"isomer_shift_mm_per_s": -0.34, "quadrupole_coupling_mm_per_s": 0.84, "Vzz_1e21_V_per_m2": 10.8, "asymmetry": 0.02, "Vzz_axis": "along b"}, "Ru2": {"isomer_shift_mm_per_s": -0.51, "quadrupole_coupling_mm_per_s": -0.21, "Vzz_1e21_V_per_m2": -2.74, "asymmetry": 0.77, "Vzz_axis": "along b"}, "Ru3": {"isomer_shift_mm_per_s": -0.44, "quadrupole_coupling_mm_per_s": -0.13, "Vzz_1e21_V_per_m2": -1.72, "asymmetry": 0.15, "Vzz_axis": "along c"}}, "mean_isomer_shift_mm_per_s": -0.45}, "structure": {"cell": {"a": 4.201, "b": 6.132, "c": 12.476}, "sites": [["Ru", "2a", 0, 0, 0], ["Ru", "4i", 0, 0, 0.3504], ["Ru", "4j", 0.5, 0, 0.1705], ["Zn", "2d", 0.5, 0, 0.5], ["Al", "4h", 0, 0.2786, 0.5], ["Al", "8l", 0, 0.2359, 0.1736]], "relaxed_in": "r²SCAN", "starting_structure": "a calculated one from the Alexandria database"}, "ground_state": {"method": "r²SCAN", "program": "dft", "energy_above_hull_meV_per_atom": 0, "magnetic_order": "none"}, "notes_on_the_results": {"notes": ["By Löwdin's projections, Ru1's d orbitals hold 7.77 electrons, and dxy + dx²−y² − (dxz + dyz)/2 − dz² is −0.21, with z along the axis of Vzz; Ru2's d orbitals hold 7.71 electrons, and dxy + dx²−y² − (dxz + dyz)/2 − dz² is +0.08, with z along the axis of Vzz; Ru3's d orbitals hold 7.70 electrons, and dxy + dx²−y² − (dxz + dyz)/2 − dz² is 0.00, with z along the axis of Vzz. These counts move charge from anions to cations, so they compare only between sites with like neighbours, and to about 0.03 electron. A positive imbalance makes Vzz more positive, but uneven p orbitals, which aren't counted, often outweigh it."]}, "run_times": {"this_property": ["r²SCAN single point with electric field gradients (12 atoms, 1,125 k-points): 13 s on 16 vCPUs (AMD EPYC).", "r²SCAN single point with electric field gradients (12 atoms, 540 k-points): 24 s on 4 vCPUs (AMD EPYC).", "r²SCAN single point (12 atoms, 540 k-points): 26 s on 4 vCPUs (AMD EPYC).", "Together these used 6.8 vCPU-minutes."]}}